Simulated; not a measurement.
{"formula": "Cs2Tl2PtO6", "space_group": "C2/m", "property": "refractive index and optical absorption", "method": {"name": "r²SCAN by independent particles, moved to HSE06's gap, without excitons, local fields, phonons or spin–orbit coupling", "program": "dft", "known_error": "In our tests on 54 crystals with direct gaps over 1.2 eV, it missed the refractive index measured below the gap by 3% on average, while Abbe numbers were about a quarter too high, and absorption near the edge was often only half the measured."}, "notes": ["If p, d or f levels of Tl and Pt form a band edge, spin–orbit coupling mixes them, which can brighten a weak or forbidden transition, though not one that parity forbids, and can shrink the spread between polarisations.", "The onsets share the error of HSE06's gap. We have no test on such crystals, and in our tests on nine compounds of Pd, Pt or Ir without moments, none an oxide, fluoride or chloride, HSE06 missed the measured gap by 0.3 eV on average, either way.", "The remaining notes are on the crystal's structure and ground state.", "In our tests on compounds of Rh, Ir, Pd, Pt or Au with oxygen or a halogen, the gap in r²SCAN was typically 30 to 50% narrower than HSE06's, which may itself be too wide."], "structure": {"cell": {"a": 5.912, "b": 10.099, "c": 7.042, "beta": 106.56}, "sites": [["Cs", "4g", 0, 0.1684, 0], ["Tl", "4h", 0, 0.3346, 0.5], ["Pt", "2c", 0, 0, 0.5], ["O", "4i", 0.2388, 0, 0.3438], ["O", "8j", 0.2006, 0.1474, 0.6576]], "relaxed_in": "r²SCAN", "starting_structure": "a guess, made by putting other elements into another crystal's structure, and relaxing or resizing it with learned potentials"}, "values": {"refractive_index_at_long_wavelengths": 2.25, "electronic_permittivity": 5.07, "refractive_index_at_589_nm": 2.41, "refractive_index_at_589_nm_by_polarisation": {"perpendicular to the ab plane": 2.1, "along b": 2.54, "along a": 2.56}, "birefringence_at_long_wavelengths": 0.345, "birefringence_at_589_nm": 0.466, "abbe_number": null, "onset_of_direct_absorption_at_1_per_μm_eV": 2.93, "onset_above_band_gap_eV": 0.52, "onset_of_direct_absorption_at_10_per_μm_eV": 3.22, "direct_absorption_at_589_nm_per_μm": 0, "efficiency_of_an_ideal_solar_cell_0.5_μm_thick_by_direct_absorption_percent": 4.9}, "ground_state": {"method": "r²SCAN", "program": "dft", "energy_above_hull_meV_per_atom": 0, "magnetic_order": "none"}, "notes_on_the_results": {"notes": ["Every transition is moved up by 0.83 eV, which makes the least direct gap 2.64 eV, as in HSE06. The band gap in HSE06 is 2.41 eV, and without phonons nothing is absorbed between the two.", "The transition across r²SCAN's least direct gap, at Γ, is forbidden or nearly so: its Kane energy 2|p|²/m is under 0.01 eV. The first transition at that point whose mean Kane energy is 1 eV or more lies 1.57 eV higher.", "Some polarisation reaches 1 per μm at 2.90 eV, and at 3.19 eV all of them do, a spread of 0.28 eV. The first polarisation lies at 8° from a and the last perpendicular to the ab plane, 83° apart.", "Up to 10 eV, the mean ε₂, smoothed by 0.1 eV, has 5 peaks, of which the lowest in energy and the most prominent are 4.9 at 3.4 eV, 5.7 at 4.5 eV, 5.8 at 6.7 eV and 3.8 at 7.4 eV.", "The mean index rises by 0.1616 from 656 to 486 nm, for an Abbe number of 8.7, which doesn't count, since the crystal absorbs at or near those wavelengths.", "Sunlight (AM1.5G) offers 7.4 mA/cm² above the band gap of 2.41 eV, of which a film 500 nm thick on a mirror, with no reflection at its front, absorbs 2.6 by direct transitions. With only the radiative loss of a perfect absorber with that gap, a film's efficiency would be 4.9%.", "Spin–orbit coupling, which is left out, narrows the band gap by 0.09 eV, but hardly changes the least direct one."]}, "run_times": {"this_property": ["HSE06 single point with band energies (11 atoms, 48 k-points, bands at 3 k-points): 10 s on 16 vCPUs (AMD EPYC).", "r²SCAN single point with independent-particle optics (11 atoms, 100 k-points, 95 bands, k·p interpolation between the k-points): 70 s on 4 vCPUs (Intel Xeon).", "r²SCAN single point with independent-particle optics (11 atoms, 100 k-points, 1 k-point for the optics, 23 empty bands): 27 s on 4 vCPUs (Intel Xeon).", "Together these used 9.1 vCPU-minutes."]}}